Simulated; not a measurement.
{"formula": "Hf4TiRh3", "space_group": "Pmmm", "property": "magnetic ground state among collinear orders", "method": {"name": "r²SCAN", "program": "dft", "known_error": "On metals with no moment on V to Ni or in an f shell in our tests, it told rightly whether a magnet has a net moment or is an antiferromagnet in 4 of 7, gave moments to 7 of 18 that have no magnetic order, and made weak magnets' moments several times too large. Its competing phases and elements may have used any of our builds. Put on one zero, their energies agreed within 0.13 meV per atom in nine of ten, but about one magnetic run in fifty ended in another state."}, "notes": ["The moments are spins alone, and a site's is that within a sphere whose radius is about 0.4 of its atom's shortest bond.", "The values with spin–orbit coupling rest on a further run, with no atom moved and the spins started along c. All the others leave it out.", "r²SCAN can give a metal moments that are too large, or that the real one lacks, and can choose the wrong order."], "caution": "Some of these results are doubtful; see the notes after them.", "structure": {"cell": {"a": 3.408, "b": 4.541, "c": 9.155}, "sites": [["Hf", "1a", 0, 0, 0], ["Hf", "1c", 0, 0, 0.5], ["Hf", "2r", 0, 0.5, 0.2585], ["Ti", "1f", 0.5, 0.5, 0], ["Rh", "1h", 0.5, 0.5, 0.5], ["Rh", "2s", 0.5, 0, 0.2562]], "relaxed_in": "r²SCAN", "starting_structure": "a calculated one from the Alexandria database"}, "values": {"magnetic_order": "antiferromagnetic", "kind_of_order_is_decided_in_this_method": true, "net_moment_μB_per_formula_unit": 0.0, "site_moments_μB": {"Ti": [1.42, -1.42]}, "with_spin_orbit": {"sizes_of_spin_moments_μB": {"Ti": 1.42}}, "without_it_on_the_same_k_points": {"sizes_of_spin_moments_μB": {"Ti": 1.42}}, "list_of_orders": [{"order": "the ground state's order (spins opposed in all of the Ti–Ti pairs at 3.43 Å, none at 4.54 Å and all at 9.09 Å)", "energy_meV_per_magnetic_atom": -74}, {"order": "spins opposed in all of the Ti–Ti pairs at 3.43 Å, none at 4.54 Å and none at 9.09 Å", "energy_meV_per_magnetic_atom": -67}, {"order": "spins opposed in all of the Ti–Ti pairs at 3.43 Å, none at 4.54 Å and half at 9.09 Å", "energy_meV_per_magnetic_atom": -63}, {"order": "spins opposed in half of the Ti–Ti pairs at 3.43 Å, none at 4.54 Å and none at 9.09 Å", "energy_meV_per_magnetic_atom": -47}, {"order": "parallel spins", "energy_meV_per_magnetic_atom": 0}]}, "ground_state": {"method": "r²SCAN", "program": "dft", "energy_above_hull_meV_per_atom": 49}, "notes_on_the_results": {"notes": ["By their coarse meshes of k-points, the list's energies can be several meV off.", "Spins are opposed in all of the Ti–Ti pairs at 3.41 Å and in none at 4.54 Å. The spins form alternating (101) layers, 3.2 Å apart.", "This is the lowest state found from 12 collinear starts. The list's distances and energies, per Ti, are from rougher runs with fewer k-points, on the structure relaxed from parallel spins. With the two compared states relaxed and with the full k-points, this state lies 77 meV per Ti below parallel spins. The list leaves out further states, from −11.8 up."]}}